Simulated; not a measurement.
{"formula": "LaAgCdAs2", "space_group": "P3m1", "property": "refractive index and optical absorption", "method": {"name": "r²SCAN by independent particles, moved to HSE06's gap, without excitons, local fields, phonons or spin–orbit coupling", "program": "dft", "known_error": "In our tests on 54 crystals with direct gaps over 1.2 eV, it missed the refractive index measured below the gap by 3% on average, while Abbe numbers were about a quarter too high, and absorption near the edge was often only half the measured."}, "notes": ["r²SCAN misplaces the f levels of La, so the transitions from or to them are unreliable.", "The onsets share the error of HSE06's gap. In our tests on 80 compounds of Cu or Ag, HSE06 missed the measured gap by 0.35 eV on average, and was usually too narrow."], "caution": "Some of these results are doubtful; see the notes after them.", "values": {"refractive_index_at_long_wavelengths": 3.76, "electronic_permittivity": 14.1, "refractive_index_at_589_nm": 5.28, "refractive_index_at_589_nm_by_polarisation": {"across c": 5.14, "along c": 5.53}, "birefringence_at_long_wavelengths": 0.074, "birefringence_at_589_nm": 0.389, "abbe_number": null, "onset_of_direct_absorption_at_1_per_μm_eV": 1.15, "onset_above_band_gap_eV": 0.12, "onset_of_direct_absorption_at_10_per_μm_eV": 1.73, "direct_absorption_at_589_nm_per_μm": 40, "efficiency_of_an_ideal_solar_cell_0.5_μm_thick_by_direct_absorption_percent": 28.5}, "structure": {"cell": {"a": 4.429, "c": 7.159}, "sites": [["La", "1a", 0, 0, 0], ["Ag", "1b", "1/3", "2/3", 0.3455], ["Cd", "1c", "2/3", "1/3", 0.6052], ["As", "1b", "1/3", "2/3", 0.7471], ["As", "1c", "2/3", "1/3", 0.2253]], "relaxed_in": "r²SCAN", "starting_structure": "a calculated one, made by putting other elements into a structure from the Materials Project or the Crystallography Open Database and relaxing it with the learned potential PET-OMat"}, "ground_state": {"method": "r²SCAN", "program": "dft", "energy_above_hull_meV_per_atom": 0, "magnetic_order": "none"}, "notes_on_the_results": {"notes": ["Every transition is moved up by 0.18 eV, which makes the least direct gap 1.04 eV, as in HSE06. That is also its band gap.", "The transition across r²SCAN's least direct gap, at Γ, is allowed: its Kane energy 2|p|²/m is 3.52 eV, as a mean over polarisations (5.3 across c and 0.00 along c). That is summed over the 2 transitions within about 0.03 eV of the lowest.", "Some polarisation reaches 1 per μm at 1.09 eV, and at 1.46 eV all of them do, a spread of 0.37 eV. By axis, it is first reached at 1.09 eV across c and 1.46 eV along c.", "Up to 8 eV, the mean ε₂, smoothed by 0.1 eV, has a peak of 21 at 2.2 eV.", "Light of 589 nm lies above the direct gap, so the index there is the real part of a complex one, which we haven't tested and which can change fast with the wavelength. The mean index doesn't rise from 656 nm to 486, where it is 4.98 and 3.70, so it has no Abbe number.", "Sunlight (AM1.5G) offers 46.4 mA/cm² above the band gap of 1.04 eV, of which a film 500 nm thick on a mirror, with no reflection at its front, absorbs 41.7. With only the radiative loss of a perfect absorber with that gap, a film's efficiency would be 28.5%.", "Spin–orbit coupling, which is left out, narrows the band gap by 0.07 eV, and may move the onsets by as much.", "The remaining notes are on the crystal's structure and ground state.", "At its size, the gap in r²SCAN is typically 20 to 40% too narrow, by our tests, and can be under half the real one."]}, "run_times": {"this_property": ["HSE06 single point (5 atoms, 144 k-points): 11 s on 16 vCPUs (AMD EPYC).", "r²SCAN single point with independent-particle optics (5 atoms, 320 k-points, 75 bands, k·p interpolation between the k-points): 47 s on 4 vCPUs (Intel Xeon).", "r²SCAN single point with independent-particle optics (5 atoms, 320 k-points, 1 k-point for the optics, 21 empty bands): 15 s on 4 vCPUs (AMD EPYC).", "Together these used 7.1 vCPU-minutes."]}}